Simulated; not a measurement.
{"formula": "BaRh6Ge4", "space_group": "P-6m2", "property": "Bader charges", "method": {"name": "r²SCAN, with Bader's analysis of the density", "program": "our DFT code", "known_error": "In our tests on over 100 crystals, our DFT code's and VASP's mean charges of an element differed by 0.01 e in the median, and by about 0.3 e at most, in perchlorates, where our DFT code's match a calculation with all the electrons."}, "notes": ["Sites are numbered by element in the order of the structure's list, and are given only where an element's atoms differ by 0.05 e or more.", "A Bader charge is not an oxidation state: in a salt it's usually smaller, and in an alloy it also counts how the atoms share the space.", "Our own script averages the atoms' charges, and gives any maximum of the density on a bond between two like atoms of a non-metal or metalloid to those atoms.", "Electrons between the atoms, as in an electride, count as an atom's unless the density has a maximum there."], "values": {"mean_charges_e": {"Ba": 1.19, "Rh": -0.38, "Ge": 0.27}, "charges_of_unlike_sites_e": {"Ge1": 0.48, "Ge2": 0.21}, "mean_basin_volumes_Å3": {"Ba": 21.5, "Rh": 16.8, "Ge": 13.7}}, "structure": {"cell": {"a": 7.246, "c": 3.897}, "sites": [["Ba", "1a", 0, 0, 0], ["Rh", "3j", 0.5333, 0.4667, 0], ["Rh", "3k", 0.2039, 0.7961, 0.5], ["Ge", "1c", "1/3", "2/3", 0], ["Ge", "3k", 0.797, 0.203, 0.5]], "relaxed_in": "r²SCAN", "starting_structure": "a calculated one from the Alexandria database"}, "ground_state": {"method": "r²SCAN", "program": "our DFT code", "energy_above_hull_meV_per_atom": 7, "magnetic_order": "none"}, "run_times": {"this_property": ["Our DFT code, r²SCAN single point with Bader charges (11 atoms, 637 k-points): 50 s on 4 vCPUs (AMD EPYC)."]}}